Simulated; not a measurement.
{"formula": "Sr2Zn4Ga3Ge", "space_group": "P-4m2", "property": "electric field gradients and quadrupole couplings", "method": {"name": "r²SCAN", "program": "dft", "known_error": "In our tests on 74 crystals, 83 quadrupole couplings of various elements lay typically 10% from the measured ones, and within 25% four times in five, though small ones can be far off."}, "caution": "Some of these results are doubtful; see the notes after them.", "values": {"sites": null}, "structure": {"cell": {"a": 4.336, "c": 10.754}, "sites": [["Sr", "2g", 0, 0.5, 0.2493], ["Zn", "1a", 0, 0, 0], ["Zn", "1b", 0.5, 0.5, 0], ["Zn", "2g", 0, 0.5, 0.6348], ["Ga", "1c", 0.5, 0.5, 0.5], ["Ga", "2g", 0, 0.5, 0.8696], ["Ge", "1d", 0, 0, 0.5]], "relaxed_in": "r²SCAN", "starting_structure": "a calculated one from the Alexandria database"}, "ground_state": {"method": "r²SCAN", "program": "dft", "energy_above_hull_meV_per_atom": 50, "magnetic_order": "none"}, "notes_on_the_results": {"notes": ["The gradients are for atoms at rest. Vzz is the tensor's principal value of largest size, in 10²¹ V/m², and η its asymmetry. C_Q is the size of eQVzz/h, for ⁶⁹Ga, which has spin 3/2 and Q = +171 mb (Stone, IAEA, INDC(NDS)-0833, 2021). A site's number counts its element's sites in the structure's order. None is given as a value, since a gradient at Ga didn't settle.", "At Ga1, Vzz = −7.69 along c and η = 0, so ⁶⁹Ga has C_Q = 31.8 MHz and its NQR line at 15.9 MHz.", "The gradient at Ga2 didn't settle, since its Vzz of about +0.21 changes by 0.07 on a coarser mesh of k-points.", "By Löwdin's projections, Ga1's p orbital along the axis of Vzz holds 1.02 electrons, and the two across it 0.73 each on average. These counts move charge from anions to cations, so they compare only between sites with like neighbours, and to about 0.03 electron. In our tests such counts followed large changes of a gradient, but not always those of about 10%.", "Vzz at other sites: Sr +2.23, Zn1 −2.35, Zn2 −1.95, Zn3 −1.50, Ge −8.94.", "At another element's site that isn't called unsure, a coarser mesh of k-points may change the gradient by up to a quarter, or by 0.04 × 10²¹ V/m² where it is small."]}, "run_times": {"this_property": ["r²SCAN single point with electric field gradients, 2 runs (10 atoms): 15 s (968 k-points) and 26 s (1,960 k-points) on 16 vCPUs (AMD EPYC).", "r²SCAN single point (10 atoms, 432 k-points): 40 s on 4 vCPUs (AMD EPYC).", "Together these used 14 vCPU-minutes."]}}